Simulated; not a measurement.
{"formula": "CsPtTeO6", "space_group": "P312", "property": "a calculation that gave no result", "of": {"calculation": "magnetocrystalline anisotropy", "settings": {"functional": "r2SCAN", "self-consistent": false}}, "method": {"name": "magnetocrystalline anisotropy, for the crystal as relaxed in r²SCAN", "program": "dft"}, "notes": ["The remaining notes are on the crystal's structure and ground state.", "The ground state's two gaps alone don't show whether spin–orbit coupling has inverted the bands.", "Without a U, r²SCAN can turn an insulating oxide or halide with moments into a metal.", "r²SCAN can give a metal moments that are too large, or that the real one lacks, and can choose the wrong order."], "caution": "The crystal's structure or ground state is in some doubt; see the notes after the results.", "structure": {"cell": {"a": 5.219, "c": 6.857}, "sites": [["Cs", "1a", 0, 0, 0], ["Pt", "1d", "1/3", "2/3", 0.5], ["Te", "1f", "2/3", "1/3", 0.5], ["O", "6l", 0.3793, 0.0047, 0.6589]], "relaxed_in": "r²SCAN", "starting_structure": "a calculated one from the Alexandria database"}, "ground_state": {"method": "r²SCAN", "program": "dft", "energy_above_hull_meV_per_atom": 49, "magnetic_order": "ferromagnetic", "kind_of_order_is_decided_in_this_method": false}, "notes_on_the_results": {"notes": ["The anisotropy is not settled, since second variation couldn't be solved, and self-consistent runs alone aren't made for an order of so low a symmetry. The finest k-mesh has 245 points, with a smearing of 0.1 eV.", "The remaining notes are on the crystal's structure and ground state.", "The magnetic order is undecided, since the lowest states are too close to rank with confidence.", "A distortion to a lower symmetry strains the crystal by up to 1.8% and shifts atoms by up to 0.04 Å, which is averaged out in the structure that is given."]}, "run_times": {"this_calculation": ["r²SCAN single point with force-theorem magnetic anisotropy, stopped by an error (9 atoms, 245 k-points, spin-polarised): 77 s on 16 vCPUs (Intel Xeon).", "r²SCAN single point (9 atoms, 245 k-points, spin-polarised): 56 s on 16 vCPUs (Intel Xeon).", "pymatgen, Ewald sums of magnetic dipoles: 1 s on 4 vCPUs (AMD EPYC).", "Together these used 36 vCPU-minutes."]}}